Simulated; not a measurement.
{"formula": "CuAs2O4", "space_group": "P4_2/mbc", "property": "relaxed structure and ground state", "method": {"name": "r²SCAN+rVV10", "program": "dft", "in_general": "The crystal is relaxed with density functional theory in a plane-wave PAW code, using r²SCAN+rVV10, with spin. That is r²SCAN, a meta-GGA functional, with the nonlocal rVV10 term for dispersion forces. DFT starts from a learned potential's guess (PET-MAD or PET-OMat) where that lies near the starting structure, and from the starting structure too where the guess goes far. A few collinear magnetic orders are tried wherever a moment survives, and the relaxation keeps the starting symmetry unless such an order lowers it. All this is at 0 K, for perfectly ordered crystals, without zero-point energy, spin–orbit coupling or a Hubbard U.", "caveats": ["r²SCAN binds monovalent Cu in oxides too weakly against divalent Cu and the metal, by about 0.1 eV for each Cu atom in our test against measurement. So it makes Cu₂O unstable against CuO and Cu, though the real one is stable."]}, "notes": ["r²SCAN binds monovalent Cu in oxides too weakly against divalent Cu and the metal, by about 0.1 eV for each Cu atom in our test against measurement. So it makes Cu₂O unstable against CuO and Cu, though the real one is stable."], "values": {"volume_Å3_per_atom": 14.42, "density_g_per_cm3": 4.56, "formation_energy_eV_per_atom": -1.16, "cohesive_energy_eV_per_atom": 4.25, "band_gap_eV": 1.62, "least_direct_gap_eV": 1.74, "magnetic_order": "ferromagnetic", "net_spin_moment_μB_per_formula_unit": 1.0, "largest_atomic_spin_moment_μB": 0.7}, "structure": {"cell": {"a": 8.548, "c": 5.526}, "sites": [["Cu", "4d", 0, 0.5, 0.25], ["As", "8h", 0.1598, 0.1994, 0], ["O", "8g", 0.2007, 0.7007, 0.25], ["O", "8h", 0.1257, 0.4033, 0]], "relaxed_in": "r²SCAN+rVV10", "starting_structure": "a measured one from the Crystallography Open Database", "before_relaxation": {"space_group": "P4_2/mbc", "cell": {"a": 8.592, "c": 5.573}, "sites": [["Cu", "4d", 0, 0.5, 0.25], ["As", "8h", 0.1613, 0.2008, 0], ["O", "8g", 0.2034, 0.7034, 0.25], ["O", "8h", 0.1246, 0.4029, 0]]}}, "measured": ["Measured at an unlisted temperature: a = 8.592 Å and c = 5.573 Å (Pertlik, Mineralogy and Petrology, 1975; COD 9009582). The relaxed volume is 1.9% smaller. In the measured cell, the relaxed fractional coordinates put every atom within 0.04 Å of its measured place."], "notes_on_the_results": {"notes": ["Relaxed CuAs₂O₄: space group P4_2/mbc, 28 atoms in the primitive cell, 14.42 Å³ per atom, 4.56 g/cm³", "Neighbours: Cu has 6 O (4 at 1.94 and 2 at 2.43 Å) [CuO₆ octahedron, uneven bonds, angles 85 to 95°]. As has 3 O (1 at 1.77 and 2 at 1.83 Å) [AsO₃ trigonal pyramid]. O1 has 2 As at 1.83 Å (125° apart) and 1 Cu at 2.43 Å. O2 has 1 As at 1.77 Å and 2 Cu at 1.94 Å. The shortest Cu–Cu distance is 2.76 Å.", "Formation energy: −1.160 eV per atom, from fcc Cu (space group Fm-3m), grey As (space group R-3m) and O₂ molecules.", "Magnetism: ferromagnetic, with a net moment of 1.00 μB per formula unit (μ₀M = 0.115 T). The moments within atomic spheres, whose radii are about 0.4 of each atom's shortest bond and so grow with it, are Cu 0.70, O2 0.13 μB.", "This is the lowest state found from 11 collinear starts. On the structure relaxed from parallel spins, rougher runs with fewer k-points give the states these energies in meV per Cu, by the share of Cu–Cu pairs that are opposed: parallel, 0; none at 2.76 Å and half at 6.04 Å, +1.4; none at 2.76 Å and all at 6.04 Å, +2.8; half at 2.76 Å and half at 6.04 Å, +4.5; all at 2.76 Å and all at 6.04 Å, +11.6. With the full k-points, and relaxed only where that promised a gain, the best other state lies 1.4 meV per Cu higher. The list leaves out further states, from +4.5 up.", "Band gap (r²SCAN+rVV10): 1.62 eV, indirect, from Γ to A. Both edges belong to the minority spin. The least direct gap within one spin is 1.74 eV, at a point near k = (0, 0, 0.4). Here k is in the reciprocal axes of the conventional cell."]}, "run_times": {"this_calculation": ["r²SCAN+rVV10 single point, 7 runs (28 atoms): from 18 s (16 k-points, light settings) to 96 s (16 k-points, spin-polarised, light settings) on 4 vCPUs (Intel Xeon), summing to 5.4 min.", "r²SCAN+rVV10 single point, 9 runs (spin-polarised): from 9 s (56 atoms, 8 k-points, light settings) to 1.7 min (56 atoms, 64 k-points) on 16 vCPUs, summing to 4.6 min.", "r²SCAN+rVV10 relaxation (28 atoms, 24 k-points, spin-polarised, 8 steps): 15 s on 16 vCPUs (AMD EPYC).", "r²SCAN+rVV10 single point with band energies, 4 runs (28 atoms, 128 k-points, spin-polarised): from 15 s (bands at 10 k-points) to 39 s (bands at 24 k-points) on 16 vCPUs, summing to 1.9 min.", "Together these used 2.2 vCPU-hours."]}}